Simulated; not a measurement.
{"formula": "Rb2AgHCl6", "space_group": "P2_1/c", "property": "refractive index and optical absorption", "method": {"name": "r²SCAN+rVV10 by independent particles, moved to HSE06's gap, without excitons, local fields, phonons or spin–orbit coupling", "program": "dft", "known_error": "In our tests on 54 crystals with direct gaps over 1.2 eV, it missed the refractive index measured below the gap by 3% on average, while Abbe numbers were about a quarter too high, and absorption near the edge was often only half the measured."}, "notes": ["The onsets share the error of HSE06's gap. In our one test on a compound with trivalent Cu, Ag or Au, the mixed-valent AgO, HSE06's gap was a few tenths of an eV narrower than the measured one, though it often overstates other metals' gaps between d levels.", "The remaining notes are on the crystal's structure and ground state.", "The gap of a halide in r²SCAN+rVV10 is typically 25 to 35% too narrow, by our tests."], "structure": {"cell": {"a": 6.675, "b": 7.378, "c": 12.393, "beta": 120.77}, "sites": [["Rb", "4e", 0.2637, 0.0783, 0.7397], ["Ag", "2a", 0, 0, 0], ["H", "2d", 0.5, 0, 0.5], ["Cl", "4e", 0.1849, 0.5515, 0.7147], ["Cl", "4e", 0.3172, 0.6251, 0.0087], ["Cl", "4e", 0.3185, 0.1608, 0.0278]], "relaxed_in": "r²SCAN+rVV10", "starting_structure": "a calculated one from the Alexandria database"}, "values": {"refractive_index_at_long_wavelengths": 2.12, "electronic_permittivity": 4.51, "refractive_index_at_589_nm": 3.48, "refractive_index_at_589_nm_by_polarisation": {"nearly perpendicular to the ab plane": 2.98, "along b": 3.09, "at 9° from a": 4.26}, "birefringence_at_long_wavelengths": 0.341, "birefringence_at_589_nm": 1.272, "abbe_number": null, "onset_of_direct_absorption_at_1_per_μm_eV": 1.99, "onset_above_band_gap_eV": 0.01, "onset_of_direct_absorption_at_10_per_μm_eV": 2.1, "direct_absorption_at_589_nm_per_μm": 10, "efficiency_of_an_ideal_solar_cell_0.5_μm_thick_by_direct_absorption_percent": 22.7}, "ground_state": {"method": "r²SCAN+rVV10", "program": "dft", "energy_above_hull_meV_per_atom": 39, "magnetic_order": "none"}, "notes_on_the_results": {"notes": ["Every transition is moved up by 0.67 eV, which makes the least direct gap 1.99 eV, as in HSE06. That is also its band gap, to within 0.02 eV.", "The transition across r²SCAN+rVV10's least direct gap, at Γ, is weak: its Kane energy 2|p|²/m is 0.71 eV, as a mean over polarisations. That is summed over the 2 transitions within about 0.03 eV of the lowest. The first transition at that point whose mean Kane energy is 1 eV or more lies 2.40 eV higher.", "Some polarisation reaches 1 per μm at 1.99 eV, and at 2.16 eV all of them do, a spread of 0.17 eV. The first polarisation lies along b and the last at 21° from c, 90° apart.", "Up to 9 eV, the mean ε₂, smoothed by 0.1 eV, has peaks of 8.3 at 2.3 eV, 3.5 at 4.6 eV and 3.9 at 7.6 eV.", "Light of 589 nm lies above the direct gap, so the index there is the real part of a complex one, which we haven't tested and which can change fast with the wavelength. The mean index doesn't rise from 656 nm to 486, where it is 2.75 and 2.46, so it has no Abbe number.", "Sunlight (AM1.5G) offers 14.9 mA/cm² above the band gap of 1.98 eV, of which a film 500 nm thick on a mirror, with no reflection at its front, absorbs 14.6. With only the radiative loss of a perfect absorber with that gap, a film's efficiency would be 22.7%.", "In hindsight, the test on AgO probably shows no error of HSE06's."]}, "run_times": {"this_property": ["HSE06 single point with band energies (20 atoms, 36 k-points, bands at 7 k-points): 35 s on 32 vCPUs (Intel Xeon).", "r²SCAN+rVV10 single point with independent-particle optics (20 atoms, 36 k-points, 18-point k-mesh for the optics, 175 bands, k·p interpolation between the k-points): 12 s on 16 vCPUs (AMD EPYC).", "r²SCAN+rVV10 single point with independent-particle optics (20 atoms, 36 k-points, 1 k-point for the optics, 31 empty bands): 20 s on 16 vCPUs (Intel Xeon).", "Together these used 27 vCPU-minutes."]}}